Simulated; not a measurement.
{"formula": "Ti2InC", "space_group": "R3m", "property": "electric field gradients and quadrupole couplings", "method": {"name": "r²SCAN", "program": "dft", "known_error": "In our tests on 74 crystals, 83 quadrupole couplings of various elements lay typically 10% from the measured ones, and within 25% four times in five, though small ones can be far off."}, "notes": ["The gradients are for atoms at rest. Vzz is the tensor's principal value of largest size. A coupling is the size of eQVzz/h, for the isotope's tabulated quadrupole moment Q (Stone, IAEA, INDC(NDS)-0833, 2021). A site's number counts its element's sites in the structure's order.", "Spin–orbit coupling is left out, which can move the gradients at and beside In. In our tests it moved some heavy elements' by next to nothing, and Bi's in Bi₂Se₃ by over half."], "caution": "Some of these results are doubtful; see the notes after them.", "values": {"sites": {"Ti1": {"Vzz_1e21_V_per_m2": 3.2, "asymmetry": 0.0, "isotope": "49Ti", "quadrupole_coupling_size_MHz": 19.1, "highest_NQR_line_MHz": 4.09}, "Ti2": {"Vzz_1e21_V_per_m2": 2.43, "asymmetry": 0.0, "isotope": "49Ti", "quadrupole_coupling_size_MHz": 14.5, "highest_NQR_line_MHz": 3.12}, "In": {"Vzz_1e21_V_per_m2": -22.5, "asymmetry": 0.0, "Vzz_axis": "along c", "isotope": "115In", "quadrupole_coupling_size_MHz": 421, "highest_NQR_line_MHz": 70.1}, "C": {"Vzz_1e21_V_per_m2": 0.31, "asymmetry": 0.0}}}, "structure": {"cell": {"a": 3.126, "c": 21.318}, "sites": [["Ti", "3a", 0, 0, 0], ["Ti", "3a", 0, 0, 0.2289], ["In", "3a", 0, 0, 0.4479], ["C", "3a", 0, 0, 0.6155]], "relaxed_in": "r²SCAN", "starting_structure": "a calculated one from the Alexandria database"}, "ground_state": {"method": "r²SCAN", "program": "dft", "energy_above_hull_meV_per_atom": 28, "magnetic_order": "none"}, "notes_on_the_results": {"notes": ["By Löwdin's projections, In's p orbital along the axis of Vzz holds 1.07 electrons, and the two across it 0.66 each on average. These counts move charge from anions to cations, so they compare only between sites with like neighbours, and to about 0.03 electron. In our tests such counts followed large changes of a gradient, but not always those of about 10%.", "At Ti1, Ti2 and C, a coarser mesh of k-points may change the gradient by up to a quarter, or by 0.04 × 10²¹ V/m² where it is small.", "The remaining notes are on the crystal's structure and ground state.", "The crystal lies 28 meV per atom above another structure of this formula, one from the Materials Project in space group P6_3/mmc."]}, "run_times": {"this_property": ["r²SCAN single point with electric field gradients, 2 runs (4 atoms): 21 s (8,000 k-points) and 26 s (21,296 k-points) on 16 vCPUs.", "r²SCAN single point (4 atoms, 4,624 k-points): 30 s on 4 vCPUs (AMD EPYC).", "Together these used 15 vCPU-minutes."]}}